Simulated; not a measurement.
{"formula": "GaAlSb2", "space_group": "P-4m2", "property": "a dopant's or impurity's charge states, levels and formation energy", "of": {"defect": "Ge on Ga's site"}, "series": ["Guests on Ga's site in GaAlSb2 (P-4m2)", "Ge on Ga's site in different crystals"], "results": {"r²SCAN+rVV10": {"method": {"name": "r²SCAN+rVV10 supercell at one k-point, searched from several starting structures in PBEsol, corrected for its size, and set against HSE06's band edges", "program": "VASP 6.6.1 for the supercells and the alignment of the band edges, and our DFT code for the host's permittivities, gap in HSE06 and competing phases, with our own scripts for the search, the relaxations and the size correction", "known_error": "As it's run here, 16 levels of single donors were 0.12 eV from measured ones on average, or 39% of their mean depth. It gave no value for 4 more, which may be the harder ones. The tests of the method as it's run here weren't blind: the calculation, and our rules for which values count, were refined after results on those cases had been seen, though nothing was fitted to them. With earlier builds and no larger supercell, a blind test missed our pass mark on 20 donors, whose depths were 0.15 eV from measured ones on average (75% of the mean depth). Formation energies were checked only for 8 interstitial 3d metals in Si, and were 0.43 eV (16%) from measured ones on average, and mostly too low.", "formation_energies": "They are VASP's, all shifted by under 0.01 eV, which is our DFT code's difference from it on single points at a charge of +1, each with its own elements. That is because VASP's PAW files here are lighter."}, "values": {"host_band_gap_in_HSE06_eV": 1.09, "stable_charges": [1, 0], "transition_levels": [{"charges": "+1/0", "above_valence_band_eV": 1.02, "below_conduction_band_eV": 0.07}], "formation_energy_with_fermi_level_at_valence_band_top_eV": {"+1": -0.01, "0": 1.01, "-1": 2.3}, "formation_energy_with_fermi_level_in_mid_gap_eV": 0.53, "growth_for_these_energies": {"favours_the_defect": "most", "chemical_potentials_from_elements_at_0_K_eV": {"Ge": 0.0, "Ga": -0.41}, "in_equilibrium_with": ["elemental Ge", "elemental Sb", "solid GaSb from the Materials Project"]}, "unpaired_electrons": {"+1": 0, "0": 1}}, "bader_charges": {"method": "Bader's partition of r²SCAN+rVV10's density in our DFT code, on VASP's structures and spins, in units of e. They are usually much smaller than formal charges.", "by_the_cell's_charge": {"+1": {"guest": 0.05, "atom_that_it_replaces": 0.4, "nearest_neighbours": [{"element": "Sb", "count": 4, "mean_charge": -0.93, "in_the_perfect_crystal": -1.12}]}, "0": {"guest": 0.08, "atom_that_it_replaces": 0.4, "nearest_neighbours": [{"element": "Sb", "count": 4, "mean_charge": -1.04, "in_the_perfect_crystal": -1.12}]}}}, "second_code": {"method": "Our DFT code repeated the stable states in r²SCAN+rVV10 as single points on VASP's structures and spins, with its own PAW files and its own energies of the elements. It then searched each for a lower electronic state, with the spin free and the atoms held. The structures, the band edges, any change in a larger supercell and any hydrogen-like estimate are taken from the first calculation, so those aren't checked.", "levels_above_valence_band": {"(+1/0)": {"VASP_eV": 1.02, "dft_eV": 1.03, "difference_as_percent_of_the_gap": 1.3}}, "formation_energy_from_the_elements_in_mid_gap": {"VASP_eV": 0.95, "dft_eV": 0.95, "difference_as_percent": 0.2}, "search_by_charge": {"+1": "It found no state more than 0.05 eV lower.", "0": "It found no state more than 0.05 eV lower."}}, "g0w0": {"method": "Our DFT code ran G₀W₀ from r²SCAN, without spin–orbit coupling, on the host's own cell, with a k-mesh of 5×5×3, and on the defect's closed shells, with the supercell's 48 sites and one k-point. A closed shell's quasiparticle gives the level with the atoms held, and our own code corrects that for the cell's size, taking its charge as a point. VASP's energy of the relaxation that follows is added where an electron leaves, and subtracted where one arrives. A level that takes several electrons at once is the mean of its steps. These levels weren't converged in the cell's size or checked against measurements, and a d or f level can depend strongly on the functional from which G₀W₀ starts.", "host's_gap_eV": 1.2, "levels": {"(+1/0)": {"r²SCAN+rVV10's_level_as_percent_of_HSE06's_gap": 93, "G₀W₀'s_level_above_its_valence_band_eV": 1.1, "as_percent_of_its_gap": 91, "steps": [{"from_charge": 1, "to_charge": 0, "G₀W₀'s_level_with_the_atoms_held_eV": 1.2, "r²SCAN+rVV10's_relaxation_energy_eV": 0.1}]}}}}, "HSE06": {"method": {"name": "HSE06 supercell at one k-point, with the atoms relaxed from where r²SCAN+rVV10 left them after a search in PBEsol, and corrected for its size", "program": "Our DFT code, after the semilocal runs in VASP 6.6.1, with our own scripts for the search, the relaxations and the size correction", "known_error": "As it's run here, 19 levels of single donors were 0.10 eV from measured ones on average, or 32% of their mean depth. It gave no value for 1 more, which may be the harder ones. The tests of the method as it's run here weren't blind: the calculation, and our rules for which values count, were refined after results on those cases had been seen, though nothing was fitted to them. With an earlier build of VASP, no larger supercell and the atoms held, a blind test missed our pass mark on 20 donors, whose depths were 0.13 eV from measured ones on average (59% of the mean depth)."}, "values": {"host_band_gap_eV": 1.09, "stable_charges": [1, 0], "transition_levels": [{"charges": "+1/0", "above_valence_band_eV": 1.06, "below_conduction_band_eV": 0.03}]}}, "DD-RSH-CAM": {"method": {"name": "DD-RSH-CAM supercell at one k-point, with the atoms relaxed from where r²SCAN+rVV10 left them after a search in PBEsol, and corrected for its size", "program": "Our DFT code, after the semilocal runs in VASP 6.6.1, with our own scripts for the search, the relaxations and the size correction", "known_error": "As it's run here, 20 levels of single donors were 0.15 eV from measured ones on average, or 50% of their mean depth, and mostly too deep. The tests of the method as it's run here weren't blind: the calculation, and our rules for which values count, were refined after results on those cases had been seen, though nothing was fitted to them. With an earlier build of VASP, no larger supercell and the atoms held, a blind test missed our pass mark on 17 donors, whose depths were 0.19 eV from measured ones on average (79% of the mean depth)."}, "values": {"host_band_gap_eV": 1.16, "stable_charges": [1, 0], "transition_levels": [{"charges": "+1/0", "above_valence_band_eV": 1.08, "below_conduction_band_eV": 0.08}]}}}, "agreement": "The functionals r²SCAN+rVV10, HSE06 and DD-RSH-CAM agree that this defect can turn positive (a donor level), and that it is stable at a charge of +1 and 0. A level counts here however deep it is, and needn't dope the crystal. The one level that can be compared is (+1/0): r²SCAN+rVV10, HSE06 and DD-RSH-CAM put it 94%, 97% and 93% of the way up their gaps, and differ by 4% of the gap. These results aren't independent: the hybrids start from r²SCAN+rVV10's structures and spins, or from each other's, and try no other charge, and r²SCAN+rVV10 takes HSE06's band edges.", "formation_energy_from_the_elements_in_mid_gap": {"about": "The guest comes from its element at 0 K, and any atom that it replaces returns to its own, so no compound limits their chemical potentials. The Fermi level is in the middle of HSE06's gap, and each method has its own lowest charge there. The elements have r²SCAN's structures and magnetic orders in each method, but for weak moments and moves worth under 0.05 eV, and any change that r²SCAN found in a larger supercell is added in each. Unless it's noted otherwise, the r²SCAN and rev-vdW-DF2 values are VASP's, shifted by our DFT code's difference from it on single points in r²SCAN. The HSE06 value comes from the same code and supercells as its levels, with no dispersion forces. The rev-vdW-DF2 value comes from single points in VASP on r²SCAN's structures and spins, at each charge within 0.5 eV of the lowest in r²SCAN. HSE06's and rev-vdW-DF2's formation energies haven't been checked against measurements.", "r²SCAN+rVV10": {"program": "VASP, shifted towards our DFT code", "charge": 1, "energy_eV": 0.95}, "HSE06": {"program": "our DFT code", "charge": 1, "energy_eV": 1.01, "by_charge_with_fermi_level_at_valence_band_top_eV": {"+1": 0.46, "0": 1.52}}, "rev-vdW-DF2": {"program": "VASP, shifted towards our DFT code", "charge": 1, "energy_eV": 0.81}, "agreement": {"on_the_sign": "they agree", "spread_eV": 0.2, "spread_as_percent_of_the_mean_size": 22}}, "explaining_quantities": {"about": "These are for the first supercell, and the charges that came out stable, except those whose energy is only an estimate. Each functional relaxes from the last one's structure, and stops once it's predicted to gain under 8 meV more (16 in r²SCAN, after its first step), so distances may be a few hundredths of an Å off its own minimum, or still the last one's. One k-point can split bonds that should be equal, by as much as 6% for a soft centre in a narrow gap, and so a splitting of that size doesn't show a real distortion. A guest's move off its site may be false too. Orbitals are Kohn–Sham ones at the supercell's one k-point, which misses the band edges, and count from that functional's own valence-band top with no correction for the cell's charge, so they aren't transition levels. The nearest atoms needn't all be bonded.", "host_band_edges_on_r²SCAN+rVV10's_structure_with_the_mean_potentials_aligned": {"r²SCAN+rVV10": {"valence_band_top_eV": 0.0, "conduction_band_bottom_eV": 0.73}, "HSE06": {"valence_band_top_eV": -0.23, "conduction_band_bottom_eV": 0.86}}, "host_static_permittivity_in_r²SCAN_principal_values": [13.6, 13.6, 13.6], "r²SCAN+rVV10": {"moments_and_shares": "within VASP's atomic spheres", "nearest_atoms_of_the_replaced_atom_Å": {"Sb": [2.65, 2.65, 2.65, 2.65]}, "by_charge": {"+1": {"no_atom_moved_in_this_functional": true, "nearest_atoms_Å": {"Sb": [2.67, 2.67, 2.67, 2.67]}, "guest_off_its_site_Å": 0.01, "largest_move_of_a_host_atom_Å": 0.04, "the_cell's_moment_μB": 0, "highest_filled_orbital": {"eV": -0.23, "percent_on_the_guest": 1}, "lowest_empty_orbital": {"eV": 0.96, "percent_on_the_guest": 25}}, "0": {"no_atom_moved_in_this_functional": true, "nearest_atoms_Å": {"Sb": [2.72, 2.72, 2.72, 2.72]}, "guest_off_its_site_Å": 0.04, "largest_move_of_a_host_atom_Å": 0.09, "the_cell's_moment_μB": 1, "moment_on_the_guest_μB": 0.11, "highest_filled_orbital": {"eV": 0.83, "percent_on_the_guest": 25}, "lowest_empty_orbital": {"eV": 1.09, "percent_on_the_guest": 24}}}}, "HSE06": {"moments_and_shares": "Hirshfeld's and Voronoi's, in our DFT code", "nearest_atoms_of_the_replaced_atom_Å": {"Sb": [2.65, 2.65, 2.66, 2.66]}, "by_charge": {"+1": {"no_atom_moved_in_this_functional": true, "nearest_atoms_Å": {"Sb": [2.67, 2.67, 2.68, 2.68]}, "guest_off_its_site_Å": 0.01, "largest_move_of_a_host_atom_Å": 0.04, "the_cell's_moment_μB": 0, "highest_filled_orbital": {"eV": -0.26, "percent_on_the_guest": 1}, "lowest_empty_orbital": {"eV": 1.34, "percent_on_the_guest": 13}}, "0": {"no_atom_moved_in_this_functional": true, "nearest_atoms_Å": {"Sb": [2.72, 2.72, 2.72, 2.73]}, "guest_off_its_site_Å": 0.04, "largest_move_of_a_host_atom_Å": 0.09, "the_cell's_moment_μB": 1, "moment_on_the_guest_μB": 0.12, "highest_filled_orbital": {"eV": 0.96, "percent_on_the_guest": 13}, "lowest_empty_orbital": {"eV": 1.44, "percent_on_the_guest": 12}}}}, "DD-RSH-CAM": {"moments_and_shares": "Hirshfeld's and Voronoi's, in our DFT code", "nearest_atoms_of_the_replaced_atom_Å": {"Sb": [2.66, 2.66, 2.66, 2.66]}, "by_charge": {"+1": {"nearest_atoms_Å": {"Sb": [2.66, 2.66, 2.66, 2.66]}, "guest_off_its_site_Å": 0.01, "largest_move_of_a_host_atom_Å": 0.04, "the_cell's_moment_μB": 0, "highest_filled_orbital": {"eV": -0.25, "percent_on_the_guest": 1}, "lowest_empty_orbital": {"eV": 1.4, "percent_on_the_guest": 12}}, "0": {"nearest_atoms_Å": {"Sb": [2.71, 2.71, 2.72, 2.72]}, "guest_off_its_site_Å": 0.04, "largest_move_of_a_host_atom_Å": 0.08, "the_cell's_moment_μB": 1, "moment_on_the_guest_μB": 0.12, "highest_filled_orbital": {"eV": 0.97, "percent_on_the_guest": 13}, "lowest_empty_orbital": {"eV": 1.47, "percent_on_the_guest": 12}}}}}, "structure": {"host": {"relaxed_in": "r²SCAN+rVV10", "relaxed_by": "our DFT code", "cell": {"a": 4.338, "c": 6.129}, "sites": [["Ga", "1a", 0, 0, 0], ["Al", "1c", 0.5, 0.5, 0.5], ["Sb", "2g", 0, 0.5, 0.2487]], "starting_structure": "an ordered model of a disordered alloy, made by putting other elements into a structure from the Materials Project or the Crystallography Open Database and relaxing it with the learned potential PET-OMat"}, "defect_in_r²SCAN+rVV10": {"supercell_vectors_Å": [[-4.338, -8.677, -6.129], [4.338, -8.677, 6.129], [-8.677, 4.338, 6.129]], "the_16_nearest_atoms_from_the_guest_by_charge_Å": {"+1": [["Sb", 0.0, 2.18, 1.53], ["Sb", 0.0, -2.18, 1.54], ["Sb", 2.19, 0.0, -1.53], ["Sb", -2.19, 0.0, -1.53], ["Al", 2.15, -2.19, -3.06], ["Al", -2.15, -2.19, -3.06], ["Al", -2.15, 2.2, -3.06], ["Al", 2.15, 2.2, -3.06], ["Al", 2.2, 2.14, 3.08], ["Al", -2.19, 2.15, 3.08], ["Al", 2.2, -2.15, 3.08], ["Ga", -4.35, 0.0, 0.05], ["Al", -2.19, -2.15, 3.08], ["Ga", 4.35, -0.01, 0.04], ["Ga", 0.01, 4.36, -0.02], ["Ga", -0.01, -4.36, -0.02]], "0": [["Sb", -0.04, 2.25, 1.52], ["Sb", -2.22, 0.0, -1.58], ["Sb", -0.04, -2.25, 1.52], ["Sb", 2.2, 0.0, -1.6], ["Al", 2.14, -2.18, 3.04], ["Al", 2.15, 2.18, 3.05], ["Ga", 4.32, 0.0, -0.01], ["Al", -2.21, 2.18, 3.05], ["Al", -2.21, -2.18, 3.05], ["Al", 2.14, -2.18, -3.1], ["Al", 2.14, 2.19, -3.1], ["Ga", -4.36, -0.01, -0.02], ["Ga", -0.03, 4.37, -0.03], ["Ga", -0.02, -4.37, -0.03], ["Al", -2.19, 2.18, -3.09], ["Al", -2.19, -2.18, -3.09]]}}}, "notes": {"on all the methods": ["Charges from +1 to −1 were calculated, in a supercell of 48 atoms whose images lie 11.5 Å apart. There, at one mean-value k-point, away from Γ, VASP relaxed 35 defect structures with PBEsol, and then, with r²SCAN+rVV10, the best at each charge that the defect held. A relaxation stops, often at its first step in the second functional, once it is predicted to gain under 4 meV more in the first or 8 meV in the second (16 after its first step), and that gain is counted. One that runs out of steps may have up to 50 meV left. The size correction (after Kumagai and Oba) uses a static permittivity of 13.6. Of the structures in PBEsol, 20 began from random distortions, at charges of +1, 0 and −1. Where PBEsol left other forms near the best there, the lowest few were relaxed in r²SCAN+rVV10 too. Last, three in PBEsol began from the best structure of a nearby charge. That stage found no clearly lower state that is counted.", "With r²SCAN+rVV10, VASP also ran the states that are stable or nearly so in a larger supercell, of 96 atoms whose images lie 15.0 Å apart, but at a charge of 0, a carrier that was held in the first cell didn't stay localised there by our test, which can be too strict. So they all keep the first cell's energies, of which that state's is less sure than usual.", "Only the nearest neighbours are listed, so longer bonds may be left out.", "Every value leaves out spin–orbit coupling, which in r²SCAN+rVV10 narrows the host's gap by 0.21 eV (28%).", "The host was relaxed with its symmetry kept. On a coarser k-mesh that both codes took, VASP's gap with the supercell's PAW files differs from our DFT code's in HSE06 by +0.032 eV (+2.9%), and in DD-RSH-CAM by +0.132 eV (+11.2%). The conduction-band bottom is set by our DFT code's gap, so depths below it from VASP's cells would change by as much against VASP's own.", "DD-RSH-CAM's share of exact exchange comes from the electronic permittivity in r²SCAN, and wasn't made self-consistent. Fitted to the screening in the random-phase approximation on r²SCAN's bands, its inverse range is 1.15 Å⁻¹.", "The search can still miss a lower structure. In 91 settled defects of a random sample, twelve further random starting structures at each charge that they held lowered the least energy at some Fermi level by over 0.1 eV in 11, in r²SCAN's first supercell. The median of those falls was 0.4 eV (17% of the gap), and the largest 1.9 eV. Counting unstable charges too, 27 of 424 states fell by over 0.1 eV. This record's values include no such further random structures.", "These energies are the first supercell's alone, at one k-point. ", "To scale any error here, 0.1 eV is 9.1% of this crystal's gap in HSE06. The tests and other runs of ours that the methods' notes cite mostly used earlier builds of the programs."], "on r²SCAN+rVV10": ["Aligned by the mean electrostatic potential, HSE06's valence-band top lies 0.23 eV below r²SCAN+rVV10's, and its conduction-band bottom 0.13 eV above r²SCAN+rVV10's, whose gap is 0.73 eV with the supercell's settings. Unless it is said below, a deep level stays put while those edges move, so its depth changes by that edge's shift.", "No negative state was found to be stable in the gap (though the crossing (0/−1) lies only 0.20 eV inside the conduction band).", "At a charge of +1, it has 4 Sb at 2.67 Å, where Ga had 4 Sb at 2.65 Å. At a charge of 0, with one unpaired electron and 63% of the atoms' spin on one Ge and three Sb, it has 4 Sb at 2.72 Å, where Ga had 4 Sb at 2.65 Å.", "At a charge of −1 it or the atoms near it can rearrange, but the best such structure that was found misses being stable by 0.20 eV where it comes nearest: it has 3 Sb at 2.71 Å, 2 Al at 3.10 Å and 1 Ga at 3.21 Å, where Ga had 4 Sb at 2.65 Å (of which 1 Sb is now 4.09 Å away), and lies 1.8 Å off the site.", "These energies put the crystal 4 meV per atom above its competing phases of other formulas, which is within the functional's error, so it is taken as level with them, which narrows the chemical potentials' range or fixes them.", "With the Fermi level less than 0.01 eV above the valence-band top its energy is below zero, so it would form until it had pushed the Fermi level back.", "The chemical potentials rest on energies at 0 K in r²SCAN+rVV10, by our DFT code, of the elements, the host and any competing phases, each relaxed within its symmetry and searched for lower magnetic states in small cells. Those phases were picked from lists of known and predicted crystals by earlier calculations and learned potentials' estimates, so one may have been missed. Unmeasured cells that seem to be only the host with a little of the guest weren't counted."], "on HSE06": ["Our DFT code then relaxed the perfect cell and three of the defect's structures in HSE06, on the same lattice but without dispersion forces. The perfect cell's atoms moved by up to 0.01 Å, which gained 0.00 eV, and the defect's structures were given the same moves beforehand. The valence-band top and the gap of 1.09 eV are HSE06's by our DFT code for the crystal's own cell, whose atoms were relaxed likewise, but on a k-mesh and with its symmetry kept. That hardly changed the gap.", "At each structure's end our DFT code searched for a lower electronic state, with the net spin free. The atoms were held in that search, so it can miss a state that is lower only once they have moved. For the states that count it found none more than 0.03 eV lower.", "As the Fermi level rises through the gap, the defect's charge goes from +1 to 0. (+1/0) lies 1.06 eV above the valence-band top and 0.03 eV below the conduction-band bottom. No negative state was found to be stable in the gap (though the crossing (0/−1) lies only 0.15 eV inside the conduction band).", "Counting from the valence-band top, the study from r²SCAN+rVV10's energies, in the same gap, has (+1/0) at 1.02 eV.", "At a charge of +1, it has 4 Sb at 2.67 Å, where Ga had 4 Sb at 2.65 Å. At a charge of 0, with one unpaired electron and 58% of the atoms' spin on four Sb and one Ge, it has 4 Sb at 2.72 Å, where Ga had 4 Sb at 2.65 Å.", "At a charge of −1 it can rearrange, but the best such structure that was found misses being stable by 0.15 eV where it comes nearest: it has 3 Sb at 2.69 Å, 2 Al at 3.12 Å and 1 Ga at 3.22 Å, where Ga had 4 Sb at 2.65 Å (of which 1 Sb is now 4.04 Å away), and lies 1.7 Å off the site.", "The defect's own relaxation in HSE06 gained 0.00 eV at +1, 0.00 eV at 0 and 0.01 eV at −1."], "on DD-RSH-CAM": ["Our DFT code then relaxed the perfect cell and three of the defect's structures in DD-RSH-CAM, on the same lattice but without dispersion forces. The perfect cell's atoms moved by up to 0.02 Å, which gained 0.02 eV, and the defect's structures were given the same moves beforehand. The valence-band top and the gap of 1.16 eV are DD-RSH-CAM's by our DFT code for the crystal's own cell, whose atoms were relaxed likewise, but on a k-mesh and with its symmetry kept. That narrowed the gap by 0.01 eV. DD-RSH-CAM's share of exact exchange falls from 100% at short range to 8% at long range, which is the inverse of the crystal's electronic permittivity, and is half way between at 0.4 Å.", "At each structure's end our DFT code searched for a lower electronic state, with the net spin free. The atoms were held in that search, so it can miss a state that is lower only once they have moved. For the states that count it found none more than 0.03 eV lower.", "As the Fermi level rises through the gap, the defect's charge goes from +1 to 0. (+1/0) lies 1.08 eV above the valence-band top and 0.08 eV below the conduction-band bottom. No negative state was found to be stable in the gap (though the crossing (0/−1) lies only 0.06 eV inside the conduction band).", "Counting from the valence-band top, the study from r²SCAN+rVV10's energies, in HSE06's gap of 1.1 eV, has (+1/0) at 1.02 eV. That puts (+1/0) 0.07 eV below HSE06's conduction-band bottom.", "At a charge of +1, it has 4 Sb at 2.66 Å, where Ga had 4 Sb at 2.66 Å. At a charge of 0, with one unpaired electron and 56% of the atoms' spin on one Ge and four Sb, it has 4 Sb at 2.72 Å, where Ga had 4 Sb at 2.66 Å.", "At a charge of −1 it can rearrange, but the best such structure that was found misses being stable by 0.06 eV where it comes nearest: it has 3 Sb at 2.69 Å, 2 Al at 3.11 Å and 1 Ga at 3.21 Å, where Ga had 4 Sb at 2.66 Å (of which 1 Sb is now 4.00 Å away), and lies 1.7 Å off the site.", "The defect's own relaxation in DD-RSH-CAM gained 0.01 eV at +1, 0.00 eV at 0 and 0.02 eV at −1."]}, "run_times": ["HSE06 single point, with a search for lower states, in our DFT code (48 atoms): 128 s on 8 vCPUs (AMD EPYC).", "HSE06 relaxation, with a search for lower states, in our DFT code, 4 runs (48 atoms): 73 to 446 s each on 8 vCPUs (AMD EPYC, Intel Xeon).", "HSE06 band edges of the host in our DFT code (4 atoms): 7 s on 16 vCPUs (AMD EPYC).", "HSE06 relaxation of the host's own cell in our DFT code (4 atoms): 20 s on 8 vCPUs (Intel Xeon).", "HSE06 band edges of the host in our DFT code (4 atoms): 28 s on 8 vCPUs (Intel Xeon).", "DD-RSH-CAM single point, with a search for lower states, in our DFT code (48 atoms): 149 s on 8 vCPUs (AMD EPYC).", "DD-RSH-CAM relaxation, with a search for lower states, in our DFT code, 4 runs (48 atoms): 109 to 808 s each on 8 vCPUs (AMD EPYC).", "DD-RSH-CAM band edges of the host in our DFT code (4 atoms): 7 s on 16 vCPUs (AMD EPYC).", "DD-RSH-CAM relaxation of the host's own cell in our DFT code (4 atoms): 11 s on 8 vCPUs (AMD EPYC).", "DD-RSH-CAM band edges of the host in our DFT code (4 atoms): 43 s on 8 vCPUs (Intel Xeon).", "HSE06 single point of a reference in our DFT code, 2 runs (2 to 4 atoms): 16 to 23 s each on 8 vCPUs (AMD EPYC).", "r²SCAN+rVV10 single point, with a search for lower states, in our DFT code, 3 runs (48 atoms): 32 to 72 s each on 8 vCPUs (AMD EPYC).", "r²SCAN+rVV10 single point of a reference in our DFT code, 2 runs (2 to 4 atoms): 5 to 6 s each on 8 vCPUs (AMD EPYC, Intel Xeon).", "G₀W₀ of the host in our DFT code (4 atoms): 18 s on 16 vCPUs (Intel Xeon).", "G₀W₀ of a doped supercell in our DFT code (48 atoms): 61 s on 16 vCPUs (Intel Xeon)."]}